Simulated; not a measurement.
{"title": "Selective deposition: binding and first reactions of Mo(CO)₆ [hexacarbonylmolybdenum] on β-Si₃N₄(0001) with 6.0 Cl and 6.0 NH per nm²", "notation": "A star marks what is bound to the surface. CO is carbonyl.", "series": [{"series": "Selective deposition: Mo(CO)₆ [hexacarbonylmolybdenum] on each surface", "what_changes": "the surface"}, {"series": "Selective deposition: each precursor on β-Si₃N₄(0001) with 6.0 Cl and 6.0 NH per nm²", "what_changes": "the precursor"}], "method": {"slab": "The slab was cut from the bulk crystal, with five atomic planes. Its lowest layers are held at the bulk's places, and their cut bonds are capped with H. Its top was annealed with the learned potential PET-MAD-S 1.6, and r²SCAN+rVV10 then chose among several forms. For this record DFT relaxed all but the 60 held atoms of the slab's 141 (Si₄₅N₆₀H₂₇Cl₉), in a periodic cell of 13.16 by 13.16 Å at 120° (1.50 nm²) that is 30 Å high.", "dft": "Plane-wave PAW DFT, with a cutoff of 540 eV (around which the plane waves fade out), the Γ point alone, Gaussian smearing of 0.01 eV and a dipole correction. Each gas is one molecule in a box, at the same cutoff. Structures were converged on r²SCAN+rVV10's own forces, to 0.03 eV/Å unless a doubt says otherwise, by our optimiser, in which a learned potential only chooses the next point. Each energy is then a single point with a search for lower electronic states, magnetic ones included. The values in HSE06-D3(BJ), optB88-vdW, rev-vdW-DF2 and ωB97M-V are such single points on r²SCAN+rVV10's structures, and not those methods' own minima or saddles.", "search_for_poses": "Poses of the whole molecule were proposed by the learned potential PET-MAD-S 1.6.0 and another learned potential, from 240 starts and by brief heating. DFT relaxed 6 of the lowest. The bound state is the lowest that stayed whole, of those and of the reactions' own starts, and a lower one may exist.", "search_for_reactions": "The sorts of reaction were chosen by rule, from the molecule's groups and the face's sites. Each was searched with the potential PET-MAD (PET-MAD-S 1.6, learned from r²SCAN without spin), with D3(BJ) added, from many docked starts at a few sites of each kind and from the lowest poses, by climbing from half-made bonds and by driving them. A second search with a learned potential proposed further paths. DFT followed the likeliest paths of the likeliest sorts, going by their tops and by how firmly their products are held. A product is its own path's, and a lower one may lie at another site. A saddle has a negative curvature in DFT, and was followed down on both sides. No barrier was searched for between the gas, the bound state and a path's own start. A lower path, or another reaction altogether, may exist.", "warnings": "The optimiser's points go through the program's interface for dynamics, which can warn of a trajectory's energy whenever the search jumps to an unrelated structure. A real change of electronic state at a given structure shows against its single point, and is then listed as a doubt.", "states": "All of these are r²SCAN+rVV10's, unless a key names another method. An atom's number is its place in the cell, and a bonded neighbour is any atom within about 1.3 times the sum of the covalent radii, which at a saddle can be a mere contact. Energies count from the surface before the step, with any arriving gas far away. An imaginary wavenumber is from DFT's curvature along a direction that the optimiser's model gave, so its size is a lower limit. A slab's gap and edges are those of the whole thin slab at its k-points, surface states and underside included, so they aren't the material's own. Where a molecule has no bound empty level, its LUMO is a state of its box. The dipole is the whole cell's, and is positive where its positive end is on top. Lists of vibrations hold the other atoms still, and so can give a smaller imaginary one. Positions are those of the molecule and the atoms that hold it, with the vacuum along +z."}, "known_errors": ["This method's transition states missed our check against measurements: r²SCAN+rVV10 put 18 of 19, mostly of small molecules on silicon and metals, lower against the gas than experiments do, and was off by 0.38 eV on average (76% of their mean size, or 3.7 decades in a rate at 250 °C), and rev-vdW-DF2 by 0.30 eV (59%). A second check judged r²SCAN+rVV10's mean errors by pass marks that we fixed beforehand. Its measurements are mostly of small molecules, and its desorptions mostly of weakly bound ones, near 200 K. The 55 free-energy barriers to desorption from metals were 22% off, mostly too high, which passes, but is no better than guessing one value for all (rev-vdW-DF2 was 30% off, mostly too low, and misses). Without Au and Ag r²SCAN+rVV10's error is 32%, which would miss. The 31 on bare oxides and graphite were 18% off, which passes (rev-vdW-DF2 was 29% off, and misses). The 20 prefactors of desorption were 1.5 decades off, mostly too high, which only just passes, but is no better than guessing one value for all. The 16 free-energy barriers to a first reaction on metals were 26% off, mostly too low, which misses (rev-vdW-DF2 was 26% off, mostly too low, and misses). The 14 free-energy barriers to a layer's decomposition on metals were 51% off, mostly too high, which misses, and is no better than guessing one value for all (rev-vdW-DF2 was 50% off, and misses). The worst was four times too high, in a perfect layer that left its fragments no free site, and 3 more layers gave no value. The 10 chances that a precursor reacts at a collision were 4.2 decades off, too high in 8, which misses, and is no better than guessing one value for all (rev-vdW-DF2 was 4.0 decades off, too high in 8, and misses). About half of those references are our estimates from the dose that saturates a face, whereas the calculation is for its best site. The 12 chances that H₂ or CH₄ reacts at a collision with a metal were 1.6 decades off, too high in 12, which passes (rev-vdW-DF2 was 1.0 decades off, too high in 10, and passes). The 43 full layers' densities were 27% off, which misses. On metals the outcome was right for 42 of 43 molecules that react on heating, and 18 of 27 that leave whole, which misses. Another 5 of its slowest cases hadn't ended. No rate was checked for a precursor of Mo, Ru or Hf, on a native oxide, or for any precursor on a layer.", "In r²SCAN+rVV10, 39 bound states moved by 0.02 eV on average (1% of the binding), and by 0.2 eV at most. The tops of 34 fastest reactions moved by 0.11 eV (11% of the barrier): four were lower by 0.1 to 0.5 eV, and three were higher, the worst by 0.8 and 1.2 eV. Once a slower reaction's top fell by 0.5 eV, which made it the fastest. Both searches share their potentials and their rules for sites, so they can miss the same path.", "Outside the rates, energies are electronic ones, extrapolated to no smearing, with no zero-point, thermal or entropy terms and no spin–orbit coupling. They hold for this slab and coverage, and the slab's size wasn't varied for this case.", "The face is one ideal slab, without steps, defects or impurities other than any that its description names, and it carries one such molecule in each cell.", "These are calculated steps on ideal slabs, and no forecast of whether or where a film grows, even where the methods agree. A rule that we built on such steps called 22 of 50 published cases of selective deposition rightly (44%), where always saying “no selectivity” gets 25."], "binding": {"value": {"quantity": "adsorption energy, which is negative where it binds. With its sign turned it's the barrier to desorption, if none lies in the way of adsorption", "eV": {"r²SCAN+rVV10": -0.39, "HSE06-D3(BJ)": -0.46, "optB88-vdW": -0.48, "rev-vdW-DF2": -0.32, "ωB97M-V": -0.43}, "agreement": "The slab's 5 methods with dispersion agree on the sign, and span 0.16 eV, or 41% of r²SCAN+rVV10's value."}, "relaxed_poses_above_the_lowest_in_r²SCAN+rVV10_eV": "0.00, 0.01, 0.01, 0.04, 0.05, 0.19. These are the relaxations' own energies, before any search for a lower magnetic state.", "held_by": "no bond or hydrogen bond, going by distances", "shortest_distances_Å": {"its O to the face's Cl": 3.37}, "states": {"the surface alone": {"bonded_neighbours_Å": {"Cl133": "Si85 2.07", "Cl139": "Si91 2.07"}, "bader_charges_e": {"Cl133": -0.79, "Cl139": -0.79}, "gap_eV": {"r²SCAN+rVV10": 4.64, "HSE06-D3(BJ)": 5.04}, "band_edges_from_the_vacuum_eV": {"r²SCAN+rVV10": {"highest_filled": -6.46, "lowest_empty": -1.82}, "HSE06-D3(BJ)": {"highest_filled": -7.08, "lowest_empty": -2.04}}, "dipole_e_Å": -1.1}, "the free molecule": {"bonded_neighbours_Å": {"Mo142": "C151 2.05, C143 2.05, C149 2.05, C147 2.05, C145 2.05, C153 2.05", "O148": "C147 1.14", "O152": "C151 1.14"}, "bader_charges_e": {"Mo142": 1.45, "O148": -1.18, "O152": -1.18}, "homo_lumo_gap_eV": {"r²SCAN+rVV10": 3.91, "HSE06-D3(BJ)": 4.64}}, "the bound molecule": {"bonded_neighbours_Å": {"Cl133": "Si85 2.07", "Cl139": "Si91 2.07", "Mo142": "C153 2.05, C149 2.05, C145 2.05, C151 2.06, C147 2.06, C143 2.06", "O148": "C147 1.14", "O152": "C151 1.14"}, "bader_charges_e": {"Cl133": -0.79, "Cl139": -0.79, "Mo142": 1.45, "O148": -1.19, "O152": -1.19, "sum over the atoms from the gas": -0.02}, "gap_eV": {"r²SCAN+rVV10": 3.77, "HSE06-D3(BJ)": 4.58}, "dipole_e_Å": -1.12}}, "vibrations": {"method": "r²SCAN+rVV10, harmonic, with imaginary wavenumbers written as negative", "moving_atoms": "C6MoO6", "zero_point_energy_less_the_reactants_eV": 0.01, "wavenumbers_per_cm": [2162, 2065, 2064, 2048, 2033, 2033, 620, 618, 618, 529, 527, 527, 485, 485, 484, 422, 406, 406, 389, 389, 389, 343, 340, 340, 95, 87, 87, 84, 84, 76, 63, 63, 62, 35, 34, 27, 26, 13, 12]}, "positions_Å": "Si85 1.54 2.22 12.99; Si91 1.16 5.16 12.99; Cl133 2.04 1.34 14.79; Cl139 0.14 5.16 14.79; Mo142 2.20 3.80 18.81; C143 2.36 5.50 17.67; O144 2.46 6.47 17.07; C145 3.72 4.49 20.00; O146 4.57 4.86 20.67; C147 3.58 2.80 17.66; O148 4.37 2.23 17.06; C149 0.84 4.76 20.01; O150 0.08 5.29 20.68; C151 0.65 3.09 17.66; O152 -0.24 2.70 17.07; C153 2.04 2.13 20.00; O154 1.94 1.21 20.66"}, "reactions": [{"sort": "loss of its CO to the gas", "equation": "Mo(CO)₆ → Mo(CO)₅* + CO", "reacting_bonds": {"where_the_path's_search_began": "at a Cl atom bonded to one Si", "bonds_to_form": ["Mo142–Cl135"], "bonds_to_break": ["Mo142–C145"]}, "outcome": "One saddle was found on the path.", "values": [{"quantity": "barrier, from the bound molecule to the highest saddle", "eV": {"r²SCAN+rVV10": 1.56, "HSE06-D3(BJ)": 1.52, "optB88-vdW": 1.5, "rev-vdW-DF2": 1.57, "ωB97M-V": 1.45}, "agreement": "The slab's 5 methods with dispersion span 0.12 eV, or 8% of r²SCAN+rVV10's value."}, {"quantity": "energy of the highest saddle, from the reactants apart", "eV": {"r²SCAN+rVV10": 1.18, "HSE06-D3(BJ)": 1.06, "optB88-vdW": 1.02, "rev-vdW-DF2": 1.25, "ωB97M-V": 1.02}, "agreement": "The slab's 5 methods with dispersion agree on the sign, and span 0.23 eV, or 19% of r²SCAN+rVV10's value."}, {"quantity": "reaction energy with all the products on the surface, from the reactants apart", "eV": {"r²SCAN+rVV10": 0.86, "HSE06-D3(BJ)": 0.67, "optB88-vdW": 0.68, "rev-vdW-DF2": 0.93, "ωB97M-V": 0.63}, "agreement": "The slab's 5 methods with dispersion agree on the sign, and span 0.30 eV, or 35% of r²SCAN+rVV10's value."}, {"quantity": "reaction energy with the by-product in the gas, from the reactants apart", "eV": {"r²SCAN+rVV10": 0.99, "HSE06-D3(BJ)": 0.83, "optB88-vdW": 0.86, "rev-vdW-DF2": 1.05, "ωB97M-V": 0.77}, "agreement": "The slab's 5 methods with dispersion agree on the sign, and span 0.28 eV, or 28% of r²SCAN+rVV10's value."}, {"quantity": "desorption energy of the by-product, which includes the surface's relaxation afterwards, with no barrier searched for", "eV": {"r²SCAN+rVV10": 0.13, "HSE06-D3(BJ)": 0.16, "optB88-vdW": 0.18, "rev-vdW-DF2": 0.12, "ωB97M-V": 0.15}, "agreement": "The slab's 5 methods with dispersion agree on the sign, and span 0.06 eV, or 46% of r²SCAN+rVV10's value."}], "states": [{"state": "the path's start", "is": "a minimum", "energy_eV": -0.33, "lengths_Å": {"Mo142–Cl135": 4.21, "Mo142–C145": 2.05}, "bonded_neighbours_Å": {"Cl135": "Si87 2.07", "Mo142": "C147 2.05, C143 2.05, C145 2.05, C151 2.05, C153 2.06, C149 2.06", "C145": "O146 1.14, Mo142 2.05"}, "bader_charges_e": {"Cl135": -0.79, "Mo142": 1.45, "C145": 0.93, "sum over the atoms from the gas": -0.02}, "gap_eV": {"r²SCAN+rVV10": 3.75, "HSE06-D3(BJ)": 4.59}, "dipole_e_Å": -1.1}, {"state": "the saddle", "is": "a saddle", "energy_eV": 1.18, "lengths_Å": {"Mo142–Cl135": 3.29, "Mo142–C145": 3.13}, "angles_deg": {"C145–Mo142–Cl135": 63}, "imaginary_wavenumber_per_cm": 86, "bonded_neighbours_Å": {"Cl135": "Si87 2.09", "Mo142": "C151 1.93, C149 2.04, C143 2.05, C147 2.05, C153 2.05", "C145": "O146 1.13"}, "bader_charges_e": {"Cl135": -0.8, "Mo142": 1.39, "C145": 1.16}, "gap_eV": {"r²SCAN+rVV10": 2.49, "HSE06-D3(BJ)": 3.2}, "dipole_e_Å": -1.59}, {"state": "the path's end", "is": "a minimum", "energy_eV": 0.86, "lengths_Å": {"Mo142–Cl135": 2.74, "Mo142–C145": 4.68}, "bonded_neighbours_Å": {"Cl135": "Si87 2.11, Mo142 2.74", "Mo142": "C151 1.95, C149 2.04, C143 2.05, C153 2.05, C147 2.06, Cl135 2.74", "C145": "O146 1.13"}, "bader_charges_e": {"Cl135": -0.8, "Mo142": 1.39, "C145": 1.21}, "gap_eV": {"r²SCAN+rVV10": 2.81, "HSE06-D3(BJ)": 3.51}, "dipole_e_Å": -1.72}, {"state": "the surface after the step", "is": "a minimum", "lengths_Å": {"Mo142–Cl135": 2.74}, "bonded_neighbours_Å": {"Cl135": "Si87 2.11, Mo142 2.74", "Mo142": "C151 1.95, C149 2.04, C143 2.05, C153 2.05, C147 2.05, Cl135 2.74"}, "bader_charges_e": {"Cl135": -0.8, "Mo142": 1.38}, "gap_eV": {"r²SCAN+rVV10": 2.81, "HSE06-D3(BJ)": 3.51}, "band_edges_from_the_vacuum_eV": {"r²SCAN+rVV10": {"highest_filled": -6.33, "lowest_empty": -3.53}, "HSE06-D3(BJ)": {"highest_filled": -6.7, "lowest_empty": -3.19}}, "dipole_e_Å": -1.73}, {"state": "the leaving gas", "is": "a molecule of CO", "bonded_neighbours_Å": {"C145": "O146 1.13"}, "bader_charges_e": {"C145": 1.21}, "homo_lumo_gap_eV": {"r²SCAN+rVV10": 7.82, "HSE06-D3(BJ)": 9.19}}], "vibrations_at_its_top": {"method": "r²SCAN+rVV10, harmonic, with imaginary wavenumbers written as negative", "moving_atoms": "C6MoO6", "zero_point_energy_less_the_reactants_eV": -0.03, "wavenumbers_per_cm": [2162, 2126, 2049, 2018, 2004, 2000, 639, 609, 604, 562, 550, 542, 502, 486, 419, 408, 390, 385, 381, 364, 344, 204, 138, 105, 98, 96, 93, 83, 73, 70, 67, 59, 52, 41, 34, 31, 16, 12, -86]}, "positions_Å": {"the saddle": "Si87 8.10 6.03 12.99; Cl135 8.59 5.12 14.80; Mo142 7.94 5.89 17.93; C143 7.07 4.05 17.68; O144 6.52 3.05 17.60; C145 10.91 6.19 16.98; O146 11.80 6.57 17.55; C147 9.39 5.00 19.08; O148 10.10 4.51 19.83; C149 6.25 6.70 17.14; O150 5.22 7.14 16.88; C151 7.00 6.06 19.61; O152 6.43 6.17 20.61; C153 8.69 7.78 18.20; O154 9.06 8.85 18.37", "the surface after the step": "Si87 8.10 6.04 12.98; Cl135 8.64 5.10 14.79; Mo142 7.82 5.70 17.34; C143 6.76 3.95 17.42; O144 6.13 3.01 17.56; C147 9.56 4.73 17.82; O148 10.52 4.19 18.13; C149 6.06 6.68 17.04; O150 5.05 7.23 16.99; C151 7.47 5.90 19.24; O152 7.27 6.01 20.37; C153 8.75 7.53 17.42; O154 9.22 8.56 17.58"}}], "rates": {"about": "Rates are by transition-state theory, from each named method's energies on r²SCAN+rVV10's structures, with a value for each temperature. The spread is the range of the methods' logarithms. rev-vdW-DF2 and optB88-vdW are close kin, so their agreement shows little. Gases are ideal, with their translation, rigid rotation, symmetry number and spin. Calculated vibrations are r²SCAN+rVV10's harmonic ones, of the whole molecule and of the surface's light atoms that it engages. A small imaginary one counts as real, and any under 50 cm⁻¹ is raised to that. Every site is taken to cover 0.2 nm², to match the calculated one, to ignore its neighbours and to trap each molecule that strikes it while it's empty. Desorption follows from that by detailed balance. “At once” marks a constant over kT/h, about 10¹³ s⁻¹, where this theory fails and no spread is given. A reaction's rate is how fast an unreacted site is converted for good, if that were its only reaction. A product can fall back until its by-product leaves, or until a further step uses it up, which is assumed to take a second. Only the time that a site spends unreacted is counted, so a rate can exceed that step's. The rate includes the wait for a molecule, so it can't exceed the collisions, and methods that all reach that limit may still differ on the barrier. Tunnelling, other conformers and a weakly bound molecule's free gliding are left out, so the spread isn't the whole error. These are single steps on an ideal face, and not rates of growth.", "celsius": [150, 250, 350, 450], "gas_pressure_Pa": 10, "log10_collisions_with_a_site_per_second": [4.2, 4.2, 4.1, 4.1], "the_whole_molecule": {"vibrations": "calculated", "entropy_of_adsorption_J_per_mol_K_at_250_C_and_1_bar": -166, "desorption": {"log10_rate_constant_per_second": {"r²SCAN+rVV10": ["at once", "at once", "at once", "at once"], "rev-vdW-DF2": ["at once", "at once", "at once", "at once"], "optB88-vdW": [12.2, "at once", "at once", "at once"], "HSE06-D3(BJ)": [12.4, "at once", "at once", "at once"], "ωB97M-V": [12.8, "at once", "at once", "at once"]}}, "log10_share_of_sites_taken_if_it_did_not_react": {"r²SCAN+rVV10": [-9.1, -9.8, -10.2, -10.5], "rev-vdW-DF2": [-10.0, -10.5, -10.8, -11.0], "optB88-vdW": [-8.0, -8.9, -9.5, -9.9], "HSE06-D3(BJ)": [-8.2, -9.1, -9.6, -10.0], "ωB97M-V": [-8.6, -9.4, -9.9, -10.2], "spread": [2.0, 1.6, 1.3, 1.1]}}, "reactions": [{"equation": "Mo(CO)₆ → Mo(CO)₅* + CO", "vibrations": "calculated", "over_its_transition_state_from_the_bound_molecule": {"log10_prefactor_per_second_at_250_C": 13.5, "arrhenius_activation_energy_eV_at_250_C": {"r²SCAN+rVV10": 1.55, "rev-vdW-DF2": 1.55, "optB88-vdW": 1.49, "HSE06-D3(BJ)": 1.51, "ωB97M-V": 1.44}, "log10_rate_constant_per_second": {"r²SCAN+rVV10": [-5.0, -1.5, 0.9, 2.7], "rev-vdW-DF2": [-5.0, -1.5, 0.9, 2.7], "optB88-vdW": [-4.2, -0.8, 1.5, 3.1], "HSE06-D3(BJ)": [-4.5, -1.1, 1.3, 3.0], "ωB97M-V": [-3.7, -0.4, 1.8, 3.5], "spread": [1.3, 1.1, 0.9, 0.8]}}, "log10_reverse_rate_constant_per_second": {"r²SCAN+rVV10": [7.7, 8.5, 9.0, 9.3], "rev-vdW-DF2": [7.7, 8.4, 8.9, 9.3], "optB88-vdW": [7.5, 8.3, 8.8, 9.2], "HSE06-D3(BJ)": [6.9, 7.8, 8.4, 8.8], "ωB97M-V": [6.8, 7.7, 8.3, 8.8], "spread": [0.9, 0.8, 0.7, 0.5]}, "desorption_of_its_by_product": {"log10_rate_constant_per_second": {"r²SCAN+rVV10": ["at once", "at once", "at once", "at once"], "rev-vdW-DF2": ["at once", "at once", "at once", "at once"], "optB88-vdW": [12.7, 12.9, 13.0, 13.1], "HSE06-D3(BJ)": [12.9, "at once", "at once", "at once"], "ωB97M-V": ["at once", "at once", "at once", "at once"]}}, "log10_chance_that_a_colliding_molecule_reacts_before_it_leaves": {"r²SCAN+rVV10": [-18.3, -15.4, -13.4, -11.9], "rev-vdW-DF2": [-19.2, -16.1, -14.0, -12.5], "optB88-vdW": [-16.4, -13.9, -12.2, -10.9], "HSE06-D3(BJ)": [-16.9, -14.3, -12.5, -11.1], "ωB97M-V": [-16.4, -13.9, -12.2, -10.9], "spread": [2.8, 2.2, 1.8, 1.6]}, "log10_rate_per_site_per_second": {"r²SCAN+rVV10": [-14.1, -11.2, -9.3, -7.9], "rev-vdW-DF2": [-15.0, -12.0, -9.9, -8.4], "optB88-vdW": [-12.2, -9.8, -8.0, -6.8], "HSE06-D3(BJ)": [-12.7, -10.1, -8.4, -7.1], "ωB97M-V": [-12.2, -9.8, -8.0, -6.8], "spread": [2.8, 2.2, 1.9, 1.6]}}]}, "notes_on_the_results": {"doubts": ["The crystal's own narrow channels run straight through the slab, to its held back. Its lowest empty level lies at its back."]}, "run_times": ["placing of the adsorbate's starts, by geometry alone: 3 s on 4 vCPUs (Intel Xeon).", "relaxations with a learned potential, and not DFT, 2 runs (154 atoms): 3 to 57 s each on one shared H100.", "anneals by molecular dynamics, and relaxations with a learned potential, and not DFT, 2 runs (152 to 154 atoms): 37 to 56 s each on one shared H100.", "search for poses with the learned potential PET-MAD-S 1.6.0 and D3 (154 atoms): 1,846 s on 16 vCPUs (Intel Xeon).", "r²SCAN+rVV10 relaxation, with the learned potential PET-MAD choosing the steps, 11 runs (141 to 154 atoms): 55 to 377 s each on 16 vCPUs (AMD EPYC, Intel Xeon).", "r²SCAN+rVV10 single point, with a search for lower electronic states, 9 runs (141 to 154 atoms): 81 to 378 s each on 16 vCPUs (AMD EPYC, Intel Xeon).", "r²SCAN+rVV10 relaxation of a molecule in the DFT code, with the learned potential PET-MAD choosing the steps, 2 runs (2 to 13 atoms): 21 to 85 s each on 8 vCPUs (AMD EPYC).", "r²SCAN+rVV10 single point of a molecule in the DFT code, with a search for lower electronic states, 2 runs (2 to 13 atoms): 20 to 46 s each on 8 vCPUs (AMD EPYC).", "search for the step's paths with the learned potential PET-MAD and D3(BJ) (154 atoms): 6,404 s on 16 vCPUs (AMD EPYC).", "first guesses at the step's saddles with the learned potential PET-MAD and D3(BJ) (154 atoms): 612 s on 16 vCPUs (AMD EPYC).", "searches for saddles and their ends with a learned potential, and not DFT, 3 runs (154 atoms): 44 to 285 s each on one shared H100.", "turning groups about their bonds, with no energies: 2 s on 4 vCPUs (Intel Xeon).", "checks of the proposed structures with the learned potential PET-MAD and D3(BJ) (154 atoms): 184 s on 8 vCPUs (Intel Xeon).", "r²SCAN+rVV10 search for saddles and their ends in the DFT code, with the learned potential PET-MAD choosing the steps (154 atoms): 1,921 s on 32 vCPUs (Intel Xeon).", "rev-vdW-DF2 single point of a molecule in the DFT code, with a search for lower electronic states, 2 runs (2 to 13 atoms): 15 to 25 s each on 8 vCPUs (AMD EPYC).", "optB88-vdW single point of a molecule in the DFT code, with a search for lower electronic states, 2 runs (2 to 13 atoms): 12 to 25 s each on 8 vCPUs (AMD EPYC).", "HSE06-D3(BJ) single point of a molecule in the DFT code, with a search for lower electronic states (13 atoms): 9 s on one H200.", "ωB97M-V single point of a molecule in the DFT code, with a search for lower electronic states (13 atoms): 17 s on one H200.", "HSE06-D3(BJ) single point of a molecule in the DFT code, with a search for lower electronic states (2 atoms): 16 s on 8 vCPUs (AMD EPYC).", "ωB97M-V single point of a molecule in the DFT code, with a search for lower electronic states (2 atoms): 37 s on 8 vCPUs (AMD EPYC).", "rev-vdW-DF2 single point, with a search for lower electronic states, 2 runs (141 to 154 atoms): 108 to 178 s each on 16 vCPUs (Intel Xeon).", "optB88-vdW single point, with a search for lower electronic states, 2 runs (141 to 154 atoms): 102 to 214 s each on 16 vCPUs (Intel Xeon).", "HSE06-D3(BJ) single point, with a search for lower electronic states, 2 runs (141 to 154 atoms): 292 to 686 s each on 16 vCPUs (Intel Xeon).", "ωB97M-V single point, with a search for lower electronic states (141 atoms): 970 s on 16 vCPUs (AMD EPYC).", "rev-vdW-DF2 single points on 4 structures in the DFT code, with a search for lower electronic states (154 atoms): 302 s on 16 vCPUs (Intel Xeon).", "optB88-vdW single points on 4 structures in the DFT code, with a search for lower electronic states (154 atoms): 1,550 s on 16 vCPUs (Intel Xeon).", "HSE06-D3(BJ) single points on 4 structures in the DFT code, with a search for lower electronic states (154 atoms): 3,158 s on 16 vCPUs (Intel Xeon).", "a run of the DFT code that needed more memory, 2 runs (152 to 154 atoms): 751 to 1,205 s each on 16 vCPUs (AMD EPYC).", "ωB97M-V single points on 4 structures in the DFT code, with a search for lower electronic states (154 atoms): 2,359 s on 32 vCPUs (AMD EPYC).", "r²SCAN+rVV10 force constants by finite differences in the DFT code, 5 runs (141 to 154 atoms): 97 to 3,586 s each on 16 vCPUs (AMD EPYC, Intel Xeon).", "r²SCAN+rVV10 force constants by finite differences in the DFT code, 2 runs (2 to 13 atoms): 35 to 432 s each on 8 vCPUs (AMD EPYC).", "ωB97M-V single point, with a search for lower electronic states (154 atoms): 576 s on 32 vCPUs (Intel Xeon)."]}